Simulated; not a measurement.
{"formula": "CrMnRhGe", "space_group": "F-43m", "property": "orbital make-up of the electronic states", "method": {"name": "r²SCAN, with Löwdin's projections of the states", "program": "our DFT code", "known_error": "In our tests on 61 crystals, our DFT code and VASP agreed within 0.05 eV on a centre and 1 point on a share nine times in ten, but another choice of orbitals often changes a share by 10 to 60% of itself, and typically moves a centre by 0.1 eV, or by 0.3 for an early metal's d and 0.7 for a metal's p."}, "notes": ["Our DFT code projects the states on free atoms' orbitals, made orthogonal by Löwdin's method, and our own script averages over energy, so counts and shares are approximate.", "A shell's centre is the mean energy of the middle 80% of its filled states, over all its element's atoms, and its marks are the means around their 10% and 90% points. Its count includes its share of the bonds, so a formally empty shell has one too.", "Energies are from the Fermi level, and states are counted down to −12 eV, or −17 for Cr 3d, Ge 4s and Ge 4p. A shell may have gaps between its marks, so its centre is a mean and needn't be a level. Weight in a distant band can pull a mark far out, and the centre too.", "Densities of states are of both spins, and are converged to about 5%, except beside narrow peaks and in dips. Those at the Fermi level are averaged over about 0.1 eV, so beside a steep edge they take in its tail.", "The rest of the states lies in shells that aren't named, such as most elements' outer s, or in no orbital, as between the atoms. Most metals' empty p shells aren't projected on, so their neighbours' counts and shares take in part of that weight.", "The remaining notes are on the crystal's structure and ground state.", "r²SCAN puts the magnetic metals Cr, Fe and Co too low in energy beside many of their compounds, so one that has been made can seem unstable, most of all where that element is among its competing phases.", "r²SCAN can give a metal moments that are too large, or that the real one lacks, and can choose the wrong order."], "structure": {"cell": {"a": 6.029}, "sites": [["Cr", "4a", 0, 0, 0], ["Mn", "4c", 0.25, 0.25, 0.25], ["Rh", "4b", 0.5, 0.5, 0.5], ["Ge", "4d", 0.75, 0.75, 0.75]], "relaxed_in": "r²SCAN", "starting_structure": "a calculated one from the Alexandria database"}, "values": {"filled_shells": {"Cr 3d": {"electrons_per_atom": 5.2, "centre_eV": -2.76, "lower_mark_eV": -5.2, "upper_mark_eV": -1.1}, "Mn 3d": {"electrons_per_atom": 5.5, "centre_eV": -3.47, "lower_mark_eV": -5.2, "upper_mark_eV": -1.8}, "Rh 4d": {"electrons_per_atom": 8.4, "centre_eV": -3.56, "lower_mark_eV": -5.7, "upper_mark_eV": -1.6}, "Ge 4s": {"electrons_per_atom": 1.4, "centre_eV": -10.23, "lower_mark_eV": -11.3, "upper_mark_eV": -4.5}, "Ge 4p": {"electrons_per_atom": 3.1, "centre_eV": -4.73, "lower_mark_eV": -6.8, "upper_mark_eV": -1.6}}, "states_at_the_fermi_level_per_eV_per_atom": 0.42, "mean_states_per_eV_per_atom_in_ranges_from_the_fermi_level": {"−1.5 to 0 eV": 0.37, "−0.3 to 0 eV": 0.3, "0 to 0.3 eV": 0.77, "0 to 1.5 eV": 0.87}, "shares_at_the_fermi_level_percent": {"Cr 3d": 44, "Rh 4d": 29, "Ge 4p": 11, "Mn 3d": 10, "Ge 4s": 1, "the rest": 5}, "states_at_the_fermi_level_per_eV_per_atom_of_its_element": {"Cr 3d": 0.75, "Mn 3d": 0.16, "Rh 4d": 0.49, "Ge 4s": 0.017, "Ge 4p": 0.18}}, "ground_state": {"method": "r²SCAN", "program": "our DFT code", "energy_above_hull_meV_per_atom": 50, "magnetic_order": "ferrimagnetic"}, "notes_on_the_results": {"notes": ["Within 1.5 eV of the Fermi level the density of states, per eV and atom and averaged over about 0.1 eV, is highest (1.10) at +1.40 eV. Within 1.5 eV of the Fermi level it is lowest (0.18) at −0.40 eV."]}, "run_times": {"this_property": ["Our DFT code, r²SCAN single point with density of states (4 atoms, 10×10×10 k-mesh, 19×19×19 k-mesh for the density of states, spin-polarised): 52 s on 4 vCPUs (AMD EPYC)."]}}